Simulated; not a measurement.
{"formula": "Nb2Rh3In2", "space_group": "R-3m", "property": "orbital make-up of the electronic states", "method": {"name": "r²SCAN, with Löwdin's projections of the states", "program": "our DFT code", "known_error": "In our tests on 61 crystals, our DFT code and VASP agreed within 0.05 eV on a centre and 1 point on a share nine times in ten, but another choice of orbitals often changes a share by 10 to 60% of itself, and typically moves a centre by 0.1 eV, or by 0.3 for an early metal's d and 0.7 for a metal's p."}, "notes": ["Our DFT code projects the states on free atoms' orbitals, made orthogonal by Löwdin's method, and our own script averages over energy, so counts and shares are approximate.", "A shell's centre is the mean energy of the middle 80% of its filled states, over all its element's atoms, and its marks are the means around their 10% and 90% points. Its count includes its share of the bonds, so a formally empty shell has one too.", "Energies are from the Fermi level, and states are counted down to −12 eV, or −17 for Nb 4d, In 5s and In 5p. A shell may have gaps between its marks, so its centre is a mean and needn't be a level. Weight in a distant band can pull a mark far out, and the centre too.", "Densities of states are of both spins, and are converged to about 5%, except beside narrow peaks and in dips. Those at the Fermi level are averaged over about 0.1 eV, so beside a steep edge they take in its tail.", "The rest of the states lies in shells that aren't named, such as most elements' outer s, or in no orbital, as between the atoms. Most metals' empty p shells aren't projected on, so their neighbours' counts and shares take in part of that weight.", "These states are calculated without spin–orbit coupling, which would split In 5p.", "The remaining notes are on the crystal's structure and ground state.", "r²SCAN can give a metal moments that are too large, or that the real one lacks, and can choose the wrong order."], "caution": "The crystal's structure or ground state is in some doubt; see the notes after the results.", "structure": {"cell": {"a": 4.468, "c": 21.916}, "sites": [["Nb", "6c", 0, 0, 0.3812], ["Rh", "3a", 0, 0, 0], ["Rh", "6c", 0, 0, 0.2625], ["In", "6c", 0, 0, 0.13]], "relaxed_in": "r²SCAN", "starting_structure": "a calculated one from the Alexandria database"}, "values": {"filled_shells": {"Nb 4d": {"electrons_per_atom": 4.0, "centre_eV": -3.27, "lower_mark_eV": -5.5, "upper_mark_eV": -0.6}, "Rh 4d": {"electrons_per_atom": 8.2, "centre_eV": -3.5, "lower_mark_eV": -5.1, "upper_mark_eV": -1.7}, "In 5s": {"electrons_per_atom": 1.1, "centre_eV": -6.49, "lower_mark_eV": -8.7, "upper_mark_eV": -2.2}, "In 5p": {"electrons_per_atom": 2.2, "centre_eV": -3.48, "lower_mark_eV": -7.0, "upper_mark_eV": -0.8}}, "states_at_the_fermi_level_per_eV_per_atom": 0.32, "mean_states_per_eV_per_atom_in_ranges_from_the_fermi_level": {"−1.5 to 0 eV": 0.47, "−0.3 to 0 eV": 0.43, "0 to 0.3 eV": 0.58, "0 to 1.5 eV": 1.0}, "shares_at_the_fermi_level_percent": {"Nb 4d": 39, "Rh 4d": 33, "In 5p": 17, "In 5s": 2, "the rest": 9}, "states_at_the_fermi_level_per_eV_per_atom_of_its_element": {"Nb 4d": 0.44, "Rh 4d": 0.25, "In 5s": 0.025, "In 5p": 0.19}}, "ground_state": {"method": "r²SCAN", "program": "our DFT code", "energy_above_hull_meV_per_atom": 76, "magnetic_order": "ferromagnetic"}, "notes_on_the_results": {"notes": ["Within 1.5 eV of the Fermi level the density of states, per eV and atom and averaged over about 0.1 eV, is highest (1.37) at +0.75 eV. Within 1.5 eV of the Fermi level it is lowest (0.32) at the Fermi level.", "The remaining notes are on the crystal's structure and ground state.", "The ground state leaves out spin–orbit coupling, which is strong on Rh, and can change or remove the moments, and with them the order and any gap."]}, "run_times": {"this_property": ["Our DFT code, r²SCAN single point with density of states (7 atoms, 9×9×9 k-mesh, 17×17×17 k-mesh for the density of states, spin-polarised): 56 s on 16 vCPUs (Intel Xeon)."]}}